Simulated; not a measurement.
{"formula": "NaLi3MnN3", "space_group": "R-3", "property": "magnetic ground state among collinear orders", "method": {"name": "r²SCAN", "program": "dft", "known_error": "On metals of V to Ni other than oxides and halides in our tests, it told rightly whether a magnet has a net moment or is an antiferromagnet in 82 of 96, made strong magnets' net moments 14% too large on average, and gave moments to 13 of 22 that have no magnetic order. Its competing phases and elements may have used any of our builds. Put on one zero, their energies agreed within 0.13 meV per atom in nine of ten, but about one magnetic run in fifty ended in another state."}, "notes": ["The moments are spins alone, and a site's is that within a sphere whose radius is about 0.4 of its atom's shortest bond.", "The polarisation is averaged over about 0.1 eV.", "One of its competing phases is an azide, and r²SCAN makes azides too stable beside N₂. So an azide can seem stable though the real one would release energy by giving off N₂.", "r²SCAN can give a metal moments that are too large, or that the real one lacks, and can choose the wrong order."], "caution": "Some of these results are doubtful; see the notes after them.", "values": {"magnetic_order": "ferromagnetic", "kind_of_order_is_decided_in_this_method": true, "net_moment_μB_per_formula_unit": 1.0, "magnetisation_T": 0.13, "site_moments_μB": {"Mn": 0.76}, "spin_polarisation_at_fermi_level_percent": 100, "whole_band_gap_of_the_insulating_spin_eV": 2.35, "list_of_orders": [{"order": "parallel spins", "energy_meV_per_magnetic_atom": 0}, {"order": "spins opposed in all of the Mn–Mn pairs at 2.41 Å and none at 4.97 Å (0.9 μB on Mn)", "energy_meV_per_magnetic_atom": 7.8}, {"order": "spins opposed in none of the Mn–Mn pairs at 2.41 Å and 1/6 at 4.97 Å", "energy_meV_per_magnetic_atom": 11.6}, {"order": "spins opposed in all of the Mn–Mn pairs at 2.41 Å and 1/3 at 4.97 Å", "energy_meV_per_magnetic_atom": 21}]}, "structure": {"cell": {"a": 5.706, "c": 18.399}, "sites": [["Na", "6c", 0, 0, 0.1618], ["Li", "18f", 0.0219, 0.3982, 0.3751], ["Mn", "6c", 0, 0, 0.4346], ["N", "18f", 0.0103, 0.2886, 0.5913]], "relaxed_in": "r²SCAN", "starting_structure": "a calculated one, made by putting other elements into a structure from the Materials Project or the Crystallography Open Database and relaxing it with the learned potential PET-OMat"}, "ground_state": {"method": "r²SCAN", "program": "dft", "energy_above_hull_meV_per_atom": 35}, "notes_on_the_results": {"notes": ["By their coarse meshes of k-points, the list's energies can be several meV off.", "This is the lowest state found from 15 collinear starts. The list's distances and energies, per Mn, are from rougher runs with fewer k-points, on the structure relaxed from parallel spins. The list leaves out further states, from +23 up.", "It is a half-metal, with its gap in the minority spin.", "Without a U, r²SCAN may turn an insulating nitride with moments into a metal: in our tests HSE06 opened a gap of over 0.3 eV in 12 of 40 such metals."]}}